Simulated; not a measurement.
{"step": "cyclo[CH(CH2CH3)CH2CH2CH2CH2CH2]* → cyclo[C(CH2CH3)CH2CH2CH2CH2CH2]* + H*", "face": "Ru(10-11)", "about": "Part of a network of reactions for the thermal atomic layer deposition of Ru on itself. The slab was cut from the crystal at rev-vdW-DF2's lattice (a = 2.711, c = 4.276 Å), and is 6.5 Å thick, with its lowest 50% of atoms held. In rev-vdW-DF2 its surface energy is 10% above that of the lowest face that was tried, (0001). In rev-vdW-DF2's tests of this slab with Cl, CO and an adatom, a finer k-mesh than the energies' moved an energy of adsorption by up to 0.02 eV (1.0%), a wider cell (where the site was the same) by 0.008 eV (0.4%), and more held layers by 0.09 eV (4.8%), where the percentages are of those energies' mean size.", "method": "Plane-wave PAW DFT in our DFT code. rev-vdW-DF2 made the structures and vibrations, from starts that learned potentials proposed, and r²SCAN+rVV10, optB88-vdW and RPBE are single points on those structures. optB88-vdW is close kin to rev-vdW-DF2, so their agreement shows little, and RPBE has no dispersion, so it binds large fragments too weakly. A star marks what is adsorbed. Each fragment is alone in its cell on a clean face, where a film that grows is crowded and rough. Energies are electronic, with no zero-point energy unless they say so. The slab is Ru56, with its lowest 28 atoms held, in a cell of 0.93 nm² by 25 Å, with a dipole correction. Its k-mesh is 2×2 shifted for structures and 3×3 for energies, which are extrapolated from a Gaussian smearing of 0.2 eV. Each energy had a search for lower electronic states. rev-vdW-DF2's also tested for a magnet, and the other methods have spin only where it found one. Wavenumbers are with the slab held still, so by the reduced mass the stretch of a bond to one of its atoms is too low, by up to about half where that atom is much the lighter. Reactants and products are each at their lowest found, and apart, from runs that aren't among those timed here. Free molecules and solids were relaxed in rev-vdW-DF2 too, in cells and meshes of their own, and each method has one cutoff for them and the slab. Atoms count as bonded within 1.22 times the sum of their covalent radii plus 0.1 Å, and hollows of different stacking aren't told apart.", "search": "The learned potential PET-MAD began 18 scans and 40 guesses with the bonds half made, and refined the lowest, which it also tried at 24 other places. Another learned potential climbed from 32 copies of the lowest tops. DFT tried 3 of the lowest paths, and a lower one may exist. Moves between sites and conformers are taken to be faster than the step. One calculator jumped between all these structures, which is the likely cause of any warning on its trajectory's energy.", "known_errors": ["Against 15 barriers of small molecules on Ru, Rh, Ir and NiAl, derived from measurements (three are those of functionals that match molecular beams, one of them RPBE), the mean absolute error was 0.41 eV (46% of the mean size) in rev-vdW-DF2, 0.50 (55%) in r²SCAN+rVV10, 0.35 (39%) in optB88-vdW and 0.16 (18%) in RPBE. On average rev-vdW-DF2 put the 7 from the gas 0.56 eV (77%) too low, the 5 splittings on the surface 0.29 eV (31%) too low and the 3 recombinations 0.28 eV (22%) too high. In rev-vdW-DF2, 29 differences between them of over 0.2 eV (0.87 on average) were 58% off, and 86% had the right sign. So rev-vdW-DF2 missed our pass mark (0.2 eV and 25%, with differences under 50% off and 85% right in sign). RPBE met it. Trends between faces are barely tested. No measured case had a halogen, a precursor or a large ligand, or was on Mo or a silicide.", "A random 162 steps were searched again on PET-MAD alone, about three times as hard and from another seed. In rev-vdW-DF2 its top was over 0.1 eV lower (about 14% of a typical barrier) in 24, and that much higher in 11. Only 10 of the lower ones were converged saddles that lead to the products, and those were at most 0.5 eV lower.", "As a test of the program alone, VASP made r²SCAN+rVV10 single points on the same structures for 1099 steps of smaller fragments without spin. Its barriers differed from our DFT code's by a mean 0.004 eV (0.6% of their mean size), and by at most 0.03."], "outcome": "The top is a saddle that was converged on DFT's forces, with a negative curvature along its mode. DFT relaxations from its two sides gave the structures before and after it. Those could stop at 0.05 eV/Å, so either may be a shelf and no true minimum.", "top_above_the_reactants_eV": {"rev-vdW-DF2": 0.86, "r²SCAN+rVV10": 0.82, "optB88-vdW": 0.97, "RPBE": 1.33, "range": "0.51 eV, 51% of their mean size (0.15 eV without RPBE)"}, "top_above_the_free_molecule_eV": {"rev-vdW-DF2": -0.12, "r²SCAN+rVV10": -0.38, "optB88-vdW": -0.15, "RPBE": 1.7, "range": "2.08 eV, 354% of their mean size (0.26 eV without RPBE)", "signs": "differ, but only by RPBE's"}, "reaction_energy_eV": {"rev-vdW-DF2": 0.04, "r²SCAN+rVV10": -0.12, "optB88-vdW": 0.26, "RPBE": 0.47, "range": "0.59 eV, 265% of their mean size (0.38 eV without RPBE)", "signs": "differ"}, "rates": {"about": "By transition-state theory, at kT/h over the highest in free energy of the top and the two sides, with no tunnelling, diffusion or count of equivalent paths. Where two fragments meet, a constant is per site, and is to be multiplied by both coverages. The adsorbate's atoms vibrate harmonically on a rigid slab, with imaginary modes and those under 50 cm⁻¹ raised to that, which understates the entropy of what is loosely bound.", "°C": [200, 300, 400], "forward": {"rev-vdW-DF2_zero_point_change_to_the_top_eV": -0.16, "rev-vdW-DF2_prefactor_over_the_top_at_300_°C_per_s": "1.2e+12", "log10_rate_constant_per_s": {"rev-vdW-DF2": [4.6, 5.9, 6.9], "r²SCAN+rVV10": [5.0, 6.2, 7.2], "optB88-vdW": [3.4, 5.0, 6.1], "RPBE": [-0.5, 1.8, 3.4], "range": [5.5, 4.4, 3.8], "range_without_RPBE": [1.6, 1.2, 1.1]}}, "backward": {"rev-vdW-DF2_zero_point_change_to_the_top_eV": 0.03, "rev-vdW-DF2_prefactor_over_the_top_at_300_°C_per_s": "7.5e+12", "log10_rate_constant_per_s": {"rev-vdW-DF2": [3.8, 5.5, 6.6], "r²SCAN+rVV10": [2.5, 4.4, 5.7], "optB88-vdW": [5.0, 6.4, 7.4], "RPBE": [3.4, 5.1, 6.3], "range": [2.5, 2.0, 1.7], "range_without_RPBE": [2.5, 2.0, 1.7]}}, "from_the_gas": {"about": "Of an ideal gas that is trapped at every collision, and then either leaves or takes this step, on 15 sites a nm².", "collisions_per_site_and_s_at_10_Pa": [7600.0, 6900.0, 6400.0], "log10_chance_per_collision": {"rev-vdW-DF2": [-1.6, -2.1, -2.3], "r²SCAN+rVV10": [0.0, -0.2, -0.6], "optB88-vdW": [-1.4, -1.8, -2.2], "RPBE": [-21.0, -18.1, -16.0], "range": [21.0, 17.9, 15.4], "range_without_RPBE": [1.6, 1.9, 1.7]}}}, "in_rev-vdW-DF2": {"apart": {"cyclo[CH(CH2CH3)CH2CH2CH2CH2CH2]*": "no bond to the slab", "cyclo[C(CH2CH3)CH2CH2CH2CH2CH2]*": "C to 1 Ru (×2); H to 1 Ru (×2)", "H*": "H to 3 Ru"}, "along_the_path": {"before": {"eV_against_the_top_on_the_structures_mesh": -0.86, "parting_C8–H9_Å": 1.14, "bonded": "no bond to the slab"}, "top": {"eV_against_the_top_on_the_structures_mesh": 0.0, "parting_C8–H9_Å": 1.58, "bonded": "H to 1 Ru (×2); C to 1 Ru"}, "after": {"eV_against_the_top_on_the_structures_mesh": -0.49, "parting_C8–H9_Å": 2.82, "bonded": "H to 1 Ru (×2); C to 1 Ru; H to 3 Ru"}}, "at_the_top": {"bonds_to_the_slab_Å": {"H3–Ru(s)": [2.01], "C8–Ru(s)": [2.5], "H9–Ru(s)": [1.68]}, "own_bonds_Å": {"C1–C5": 1.52, "C5–C8": 1.54, "C8–C10": 1.54, "C10–C13": 1.52, "C13–C16": 1.52, "C16–C19": 1.52, "C8–C22": 1.54, "C19–C22": 1.52}, "bader_charge_e": -0.12, "bader_charges_e": {"C1": 0.0, "C5": 0.05, "C8": -0.11, "C10": 0.04, "C13": 0.04, "C16": 0.05, "C19": 0.04, "C22": 0.04}, "work_function_eV": {"clean": 5.2, "with_it": 4.01}, "d_band_centre_of_the_bonded_atoms_when_clean_eV": -1.37, "largest_move_of_a_slab_atom_Å": 0.13, "wavenumbers_cm-1": "898i 53 61 64 84 118 156 175 194 230 295 345 374 392 422 431 448 513 605 715 723 755 807 836 861 891 896 956 994 1011 1032 1040 1063 1077 1082 1101 1160 1176 1217 1237 1259 1266 1296 1300 1304 1319 1331 1342 1351 1362 1392 1398 1406 1418 1426 1456 1820 2621 2627 2639 2808 2864 2880 2905 2918 2931 2943 2957 2959 2960 2963 3024", "structure_Å": "C1 0.00 0.00 2.88; H2 0.67 0.86 2.81; H3 -0.69 -0.01 1.99; H4 -0.71 0.18 3.71; C5 0.76 -1.31 3.04; H6 1.73 -1.26 2.52; H7 1.00 -1.44 4.11; C8 0.01 -2.59 2.59; H9 0.85 -2.72 1.27; C10 0.71 -3.82 3.20; H11 0.82 -3.61 4.28; H12 1.73 -3.92 2.79; C13 -0.05 -5.13 3.07; H14 -0.06 -5.47 1.99; H15 0.50 -5.94 3.56; C16 -1.48 -5.04 3.58; H17 -2.02 -5.98 3.38; H18 -1.45 -4.92 4.68; C19 -2.23 -3.85 2.98; H20 -2.43 -4.09 1.90; H21 -3.23 -3.73 3.43; C22 -1.45 -2.55 3.07; H23 -1.40 -2.28 4.16; H24 -2.02 -1.74 2.59; Ru(s) -0.39 0.14 0.01; Ru(s) -0.37 -2.60 0.12"}}, "notes": ["In RPBE the reactant lies above the free molecule at this structure, so that method's rates here mean little.", "No barrier was sought between the gas and its adsorbed state."], "run_times": ["a search for a fragment's poses with the learned potential PET-MAD (80 atoms): 612 s on 16 vCPUs (AMD EPYC).", "a search for a step's saddles with the learned potential PET-MAD (80 atoms): 873 s on 16 vCPUs (Intel Xeon).", "rev-vdW-DF2 search for a saddle and its ends in our DFT code, with the learned potential PET-MAD choosing the steps (80 atoms): 702 s on 16 vCPUs (AMD EPYC).", "rev-vdW-DF2 relaxation of a slab in our DFT code (56 atoms): 27 s on 16 vCPUs (AMD EPYC).", "rev-vdW-DF2 single point on a slab in our DFT code, with a search for lower electronic states, 3 runs (56 to 80 atoms): 19 to 387 s each on 16 vCPUs (AMD EPYC).", "r²SCAN+rVV10 single point on a slab in our DFT code, with a search for lower electronic states, 2 runs (56 to 80 atoms): 107 to 147 s each on 16 vCPUs (AMD EPYC).", "optB88-vdW single point on a slab in our DFT code, with a search for lower electronic states, 2 runs (56 to 80 atoms): 68 to 73 s each on 16 vCPUs (AMD EPYC, Intel Xeon).", "RPBE single point on a slab in our DFT code, with a search for lower electronic states, 2 runs (56 to 80 atoms): 29 to 94 s each on 16 vCPUs (AMD EPYC, Intel Xeon).", "searches for saddles and their ends with a learned potential, and not DFT (80 atoms): 16 s on one shared H100.", "rev-vdW-DF2 force constants of an adsorbate by finite differences in our DFT code, 4 runs (80 atoms): 387 to 1,416 s each on 16 vCPUs (AMD EPYC, Intel Xeon)."]}